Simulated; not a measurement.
{"formula": "Ca2ZnSnF8", "space_group": "P2/m", "property": "infrared spectrum", "method": {"name": "r²SCAN, from the harmonic vibrations at Γ and the Born charges", "program": "dft", "known_error": "In our tests of r²SCAN on 200 measured infrared and Raman lines of 41 crystals, half of the frequencies were within 1.6% and nine in ten within 7%, soft ones worst, but no intensity was compared with a measurement."}, "notes": ["By symmetry, the optical modes are 8Ag + 7Bg, seen in Raman spectra alone; and 7Au + 11Bu, seen in infrared spectra alone.", "Only a few kinds of bond are examined in naming a mode's motion, so it may also stretch others.", "The lines are at their harmonic, transverse frequencies, and a negative one is imaginary. Stability away from Γ wasn't calculated. Intensities are areas, averaged over directions and for a mole of the formula as it's written. A relative one has the largest as 100, and is null where symmetry forbids the line. Brackets give the direction of the field that is absorbed. Only the main shares of the kinetic energy are given.", "The values leave out spin–orbit coupling.", "The remaining notes are on the crystal's structure and ground state.", "The gap of a halide in r²SCAN is typically 25 to 35% too narrow, by our tests."], "caution": "Some of these results are doubtful; see the notes after them.", "values": {"infrared_active_lines": 18, "strongest_line_cm-1": null, "as_calculated_for_the_unstable_structure": {"strongest_line_cm-1": 59, "its_intensity_km_per_mol": 493, "total_intensity_km_per_mol": 3731, "highest_polar_longitudinal_frequency_cm-1": 451, "lines": [{"frequency_cm-1": -66, "symmetry": "Bu (⊥ b)", "relative_intensity": 77, "raman_active": false, "kinetic_energy": "Sn 49%, F 46%"}, {"frequency_cm-1": 36, "symmetry": "Bu (⊥ b)", "relative_intensity": 33, "raman_active": false, "kinetic_energy": "Zn 49%, F 44%", "motion": "bends ZnF₆ groups"}, {"frequency_cm-1": 59, "symmetry": "Au (∥ b)", "relative_intensity": 100, "raman_active": false, "kinetic_energy": "Sn 44%, F 40%"}, {"frequency_cm-1": 77, "symmetry": "Bg", "relative_intensity": null, "raman_active": true, "kinetic_energy": "F 95%", "motion": "stretches Zn–F antisymmetrically"}, {"frequency_cm-1": 87, "symmetry": "Bu (⊥ b)", "relative_intensity": 3, "raman_active": false, "kinetic_energy": "F 84%"}, {"frequency_cm-1": 111, "symmetry": "Bu (⊥ b)", "relative_intensity": 4, "raman_active": false, "kinetic_energy": "Sn 35%, F 32%, Zn 26%"}, {"frequency_cm-1": 130, "symmetry": "Bg", "relative_intensity": null, "raman_active": true, "kinetic_energy": "Ca 82%, F 18%"}, {"frequency_cm-1": 140, "symmetry": "Bu (⊥ b)", "relative_intensity": 53, "raman_active": false, "kinetic_energy": "F 65%, Zn 19%"}, {"frequency_cm-1": 147, "symmetry": "Ag", "relative_intensity": null, "raman_active": true, "kinetic_energy": "F 99%", "motion": "turns ZnF₆ groups"}, {"frequency_cm-1": 150, "symmetry": "Bu (⊥ b)", "relative_intensity": 30, "raman_active": false, "kinetic_energy": "F 60%, Ca 22%"}, {"frequency_cm-1": 164, "symmetry": "Bg", "relative_intensity": null, "raman_active": true, "kinetic_energy": "F 94%", "motion": "turns ZnF₆ groups"}, {"frequency_cm-1": 172, "symmetry": "Au (∥ b)", "relative_intensity": 0, "raman_active": false, "kinetic_energy": "Zn 69%"}, {"frequency_cm-1": 187, "symmetry": "Au (∥ b)", "relative_intensity": 62, "raman_active": false, "kinetic_energy": "F 63%, Ca 26%"}, {"frequency_cm-1": 188, "symmetry": "Bu (⊥ b)", "relative_intensity": 93, "raman_active": false, "kinetic_energy": "F 46%, Ca 32%"}, {"frequency_cm-1": 198, "symmetry": "Bg", "relative_intensity": null, "raman_active": true, "kinetic_energy": "Ca 74%, F 26%"}, {"frequency_cm-1": 204, "symmetry": "Bu (⊥ b)", "relative_intensity": 64, "raman_active": false, "kinetic_energy": "F 79%"}, {"frequency_cm-1": 219, "symmetry": "Ag", "relative_intensity": null, "raman_active": true, "kinetic_energy": "F 90%"}, {"frequency_cm-1": 237, "symmetry": "Ag", "relative_intensity": null, "raman_active": true, "kinetic_energy": "F 64%, Ca 36%"}, {"frequency_cm-1": 240, "symmetry": "Bg", "relative_intensity": null, "raman_active": true, "kinetic_energy": "F 93%"}, {"frequency_cm-1": 245, "symmetry": "Au (∥ b)", "relative_intensity": 24, "raman_active": false, "kinetic_energy": "F 91%", "motion": "bends ZnF₆ groups"}, {"frequency_cm-1": 260, "symmetry": "Bu (⊥ b)", "relative_intensity": 91, "raman_active": false, "kinetic_energy": "F 68%, Zn 18%"}, {"frequency_cm-1": 271, "symmetry": "Bg", "relative_intensity": null, "raman_active": true, "kinetic_energy": "F 78%, Ca 22%"}, {"frequency_cm-1": 274, "symmetry": "Au (∥ b)", "relative_intensity": 64, "raman_active": false, "kinetic_energy": "F 69%, Ca 29%"}, {"frequency_cm-1": 288, "symmetry": "Bu (⊥ b)", "relative_intensity": 30, "raman_active": false, "kinetic_energy": "Ca 63%, Zn 21%"}, {"frequency_cm-1": 288, "symmetry": "Ag", "relative_intensity": null, "raman_active": true, "kinetic_energy": "F 92%", "motion": "stretches Zn–F antisymmetrically"}, {"frequency_cm-1": 332, "symmetry": "Ag", "relative_intensity": null, "raman_active": true, "kinetic_energy": "F 98%", "motion": "bends ZnF₆ groups"}, {"frequency_cm-1": 336, "symmetry": "Bg", "relative_intensity": null, "raman_active": true, "kinetic_energy": "F 96%", "motion": "bends ZnF₆ groups"}, {"frequency_cm-1": 337, "symmetry": "Ag", "relative_intensity": null, "raman_active": true, "kinetic_energy": "F 82%, Ca 18%", "motion": "bends ZnF₆ groups"}, {"frequency_cm-1": 345, "symmetry": "Au (∥ b)", "relative_intensity": 0, "raman_active": false, "kinetic_energy": "F 97%"}, {"frequency_cm-1": 372, "symmetry": "Bu (⊥ b)", "relative_intensity": 17, "raman_active": false, "kinetic_energy": "F 93%", "motion": "stretches Zn–F antisymmetrically"}, {"frequency_cm-1": 376, "symmetry": "Au (∥ b)", "relative_intensity": 12, "raman_active": false, "kinetic_energy": "F 91%", "motion": "bends ZnF₆ groups"}, {"frequency_cm-1": 391, "symmetry": "Ag", "relative_intensity": null, "raman_active": true, "kinetic_energy": "F 90%"}, {"frequency_cm-1": 417, "symmetry": "Ag", "relative_intensity": null, "raman_active": true, "kinetic_energy": "F 84%, Ca 16%", "motion": "stretches Zn–F symmetrically"}]}}, "structure": {"cell": {"a": 3.99, "b": 7.558, "c": 5.386, "beta": 95.33}, "sites": [["Ca", "2i", 0, 0.2359, 0], ["Zn", "1g", 0.5, 0, 0.5], ["Sn", "1h", 0.5, 0.5, 0.5], ["F", "2m", 0.0674, 0, 0.2678], ["F", "2n", 0.0079, 0.5, 0.7663], ["F", "4o", 0.4597, 0.2233, 0.7468]], "relaxed_in": "r²SCAN", "starting_structure": "a calculated one from the Alexandria database"}, "ground_state": {"method": "r²SCAN", "program": "dft", "energy_above_hull_meV_per_atom": 101, "magnetic_order": "none"}, "notes_on_the_results": {"notes": ["The second strongest line, at 188 cm⁻¹, is 93% as strong as the strongest, so a small error could make them change places. No line or strength counts as a value, since the structure is unstable.", "The Born charges, as means over directions and each element's atoms, are 2.47 for Ca, 2.38 for Zn, 3.27 for Sn and −1.32 for F. A line's dipole needn't follow from the mean Born charges, since their principal values run from −2.10 to −0.87 for F.", "An imaginary frequency means that in r²SCAN the crystal would distort along that vibration. Moving the atoms along the vibration at 66i cm⁻¹ would lower the space group to Pm."]}, "run_times": {"this_property": ["r²SCAN DFPT Γ-point phonons, permittivity and Born charges with their ground state (12 atoms, 60 k-points, further k-points of its own for the field's response): 26 s on 16 vCPUs (Intel Xeon)."]}}